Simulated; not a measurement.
{"formula": "BaMgZn2Ge2", "space_group": "P-3m1", "property": "relaxed structure and formation energy", "method": {"name": "r²SCAN", "program": "dft", "known_error": "On alloys and other crystals with few anions or none in our tests, it missed measured formation enthalpies by 0.05 eV per atom and volumes by 1.5% on average. Its competing phases and elements may have used any of our builds. Put on one zero, their energies agreed within 0.13 meV per atom in nine of ten, but about one magnetic run in fifty ended in another state."}, "notes": ["A learned potential took the relaxation's first steps, and DFT finished it. No distortion of lower symmetry was looked for, except any that an order of spins or orbitals brings, so the crystal may be unstable against one.", "The hull is built from a list of measured and predicted phases of these elements, in the same method. Most of those were relaxed by a learned potential and then loosely by DFT, which in a few left the potential's cell as it was.", "The states at the Fermi level are averaged over about 0.1 eV.", "Our list of phases has no other structure of this formula, so none was compared."], "values": {"formation_energy_eV_per_atom": -0.39, "energy_above_hull_meV_per_atom": 49, "cohesive_energy_eV_per_atom": 2.8, "band_gap_eV": 0.0, "states_at_fermi_level_per_eV_per_atom": 0.16, "unenhanced_sommerfeld_coefficient_mJ_per_K2_per_mol_of_atoms": 0.37, "density_g_per_cm3": 5.52, "volume_Å3_per_atom": 21.95, "magnetic_order": "none", "dimensions_of_bonding": 3, "is_polar": false, "nearest_neighbours_Å": {"Zn–Ge": 2.53, "Mg–Zn": 2.86, "Ba–Ge": 3.37}, "neighbours": {"Ba": "6 Ge at 3.37 Å and 6 Zn at 3.66 Å", "Mg": "6 Zn at 2.86 Å and 6 Ge at 3.08 Å", "Zn": "4 Ge (3 at 2.53 and 1 at 3.18 Å), 3 Mg at 2.86 Å and 3 Ba at 3.66 Å", "Ge": "4 Zn (3 at 2.53 and 1 at 3.18 Å), 3 Mg at 3.08 Å and 3 Ba at 3.37 Å"}, "shortest_distances_of_other_pairs_Å": {"Zn–Zn": 3.73}, "lowest_mixture_of_other_formulas": [{"formula": "BaZn2Ge2", "space_group": "I4/mmm", "share_of_atoms": 0.424, "formation_energy_eV_per_atom": -0.446, "structure_is_from": "the Materials Project"}, {"formula": "BaMg4Ge3", "space_group": "P4/mmm", "share_of_atoms": 0.333, "formation_energy_eV_per_atom": -0.486, "structure_is_from": "the Materials Project"}, {"formula": "BaZn13", "space_group": "Fm-3c", "share_of_atoms": 0.156, "formation_energy_eV_per_atom": -0.216, "structure_is_from": "the Materials Project"}, {"formula": "Ba3Zn2Ge4", "space_group": "C2/m", "share_of_atoms": 0.087, "formation_energy_eV_per_atom": -0.62, "structure_is_from": "Alexandria"}], "energy_above_that_mixture_meV_per_atom": 49}, "structure": {"cell": {"a": 4.329, "c": 8.116}, "sites": [["Ba", "1a", 0, 0, 0], ["Mg", "1b", 0, 0, 0.5], ["Zn", "2d", "1/3", "2/3", 0.3294], ["Ge", "2d", "1/3", "2/3", 0.721]], "relaxed_in": "r²SCAN", "before_relaxation": {"source": "a calculated one from the Alexandria database", "space_group": "P-3m1", "cell": {"a": 4.448, "c": 7.893}, "sites": [["Ba", "1a", 0, 0, 0], ["Mg", "1b", 0, 0, 0.5], ["Zn", "2d", "1/3", "2/3", 0.3359], ["Ge", "2d", "1/3", "2/3", 0.7144]]}}, "notes_on_the_results": {"notes": ["The formation energy is relative to bcc Ba, hcp Mg, hcp Zn and diamond Ge.", "No lower state came from starting with parallel spins.", "It has no gap, as the valence and conduction bands overlap, by at least 0.56 eV."]}, "run_times": {"relaxation_and_ground_state": ["The learned potential PET-MAD, first guess at the structure, which DFT may not use (6 atoms): 14 s on 4 vCPUs (AMD EPYC).", "r²SCAN single point, 5 runs (6 atoms): from 8 s (81 k-points, spin-polarised) to 15 s (882 k-points) on 4 vCPUs (AMD EPYC), summing to 51 s.", "r²SCAN relaxation (6 atoms, 375 k-points, 6 steps): 17 s on 4 vCPUs (AMD EPYC).", "r²SCAN single point with band energies, 2 runs (6 atoms, 405 k-points): 12 s (bands at 21 k-points) and 16 s (bands at 208 k-points) on 4 vCPUs (AMD EPYC).", "r²SCAN single point with band energies (6 atoms, 405 k-points, bands at 718 k-points): 10 s on 16 vCPUs (AMD EPYC).", "Together these used 10 vCPU-minutes."]}}